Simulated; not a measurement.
{"formula": "Na2NiRhF8", "space_group": "Cmmm", "property": "refractive index and optical absorption", "method": {"name": "r²SCAN+U by independent particles, moved to HSE06's gap, without excitons, local fields, phonons or spin–orbit coupling", "program": "dft", "known_error": "We have no test on magnets, and in our tests on 54 other crystals with direct gaps over 1.2 eV, it missed the refractive index measured below the gap by 3% on average."}, "notes": ["HSE06 can hold up moments and open a false gap in a compound that is really a metal, as many with one d electron or a mixed valence are.", "The onsets share the error of HSE06's gap. In our tests on 44 magnetic insulators of 3d metals, HSE06 missed the measured gap, mostly an edge of absorption, by 0.7 eV on average, and was usually too wide.", "The remaining notes are on the crystal's structure and ground state.", "r²SCAN+U can choose the wrong magnetic order, or give one to a crystal that really has none."], "caution": "Some of these results are doubtful; see the notes after them.", "structure": {"cell": {"a": 6.859, "b": 7.176, "c": 6.385}, "sites": [["Na", "4k", 0, 0, 0.2383], ["Ni", "2b", 0.5, 0, 0], ["Rh", "2c", 0.5, 0, 0.5], ["F", "4g", 0.225, 0, 0], ["F", "4h", 0.2242, 0, 0.5], ["F", "8n", 0, 0.3231, 0.2704]], "relaxed_in": "r²SCAN+U (U = 2.4 eV on Ni)", "starting_structure": "a calculated one from the Alexandria database"}, "values": {"refractive_index_at_long_wavelengths": 1.63, "electronic_permittivity": 2.66, "refractive_index_at_589_nm": 1.6, "refractive_index_at_589_nm_by_polarisation": {"along a": 1.62, "along b": 1.56, "along c": 1.62}, "birefringence_at_long_wavelengths": 0.099, "birefringence_at_589_nm": 0.058, "abbe_number": null, "onset_of_direct_absorption_at_1_per_μm_eV": 1.51, "onset_above_band_gap_eV": 0.03, "onset_of_direct_absorption_at_10_per_μm_eV": 3.58, "direct_absorption_at_589_nm_per_μm": 0.028, "efficiency_of_an_ideal_solar_cell_0.5_μm_thick_by_direct_absorption_percent": 14.9}, "ground_state": {"method": "r²SCAN+U", "program": "dft", "energy_above_hull_meV_per_atom": 66, "magnetic_order": "antiferromagnetic", "kind_of_order_is_decided_in_this_method": false}, "notes_on_the_results": {"notes": ["Every transition is moved up by 1.22 eV, which makes the least direct gap 1.51 eV, as in HSE06. The band gap in HSE06 is 1.48 eV, and without phonons nothing is absorbed between the two.", "The transition across r²SCAN+U's least direct gap is forbidden or nearly so: its Kane energy 2|p|²/m is under 0.01 eV. No transition at that point up to 3.0 eV higher has a mean Kane energy of 1 eV.", "The polarisations' onsets lie close together: their spread, from where one reaches 1 per μm to where all do, is 0.02 eV.", "Up to 9 eV, the mean ε₂, smoothed by 0.1 eV, has 5 peaks, of which the lowest in energy and the most prominent are 0.88 at 1.6 eV, 0.76 at 3.6 eV, 2.2 at 4.6 eV and 5.1 at 8.4 eV.", "Light of 589 nm lies above the direct gap, so the index there is the real part of a complex one, which we haven't tested and which can change fast with the wavelength. The mean index rises by 0.1101 from 656 to 486 nm, for an Abbe number of 5.5, which doesn't count, since the crystal absorbs at or near those wavelengths.", "The mean indices, the absorption, its onsets and the efficiency are from n and k averaged over the three principal polarisations, whose permittivities are the eigenvalues of the complex tensor. The electronic permittivity is the mean of those eigenvalues in the static limit, and so needn't be the mean index squared. At 589 nm the three polarisations have indices of 1.56, 1.62 and 1.62, and coefficients 4πk/λ of 0.06, under 0.01 and 0.02 per μm. Where the polarisations differ much, a real film or powder can be far from their mean, depending on its grains' size and orientation.", "Sunlight (AM1.5G) offers 29.7 mA/cm² above the band gap of 1.48 eV, of which a film 500 nm thick on a mirror, with no reflection at its front, absorbs 14.0. With only the radiative loss of a perfect absorber with that gap, a film's efficiency would be 14.9%. That is as uncertain as the absorption near the edge.", "The shift exceeds the gap that it corrects, so the strength of the absorption near the edge is uncertain. Where that absorption is strong, the index is uncertain too, even at long wavelengths. A first run for the transitions at the least direct gap, which isn't listed, settled in another electronic state. It was repeated from the ground state's saved density, and its time includes finding that density again. That density is from an SCF without the optical output, with a smearing of 0.05 eV, starting moments of up to 1.72 μB (the ground state's reach 1.72) and the default solver. The listed iterations are the optical run's alone. In a magnet one shift for all transitions is crude, and those within an ion's own shell, which colour many such crystals, are missing.", "The remaining notes are on the crystal's structure and ground state.", "The magnetic order is undecided, since the lowest states are too close to rank with confidence.", "The crystal has moments on Rh, which has no U, and in our tests on such compounds so narrow a gap in r²SCAN+U was typically a seventh of HSE06's.", "The ground state leaves out spin–orbit coupling, which is strong on Rh, and can change or remove the moments, and with them the order and any gap."]}, "run_times": {"this_property": ["HSE06 single point with band energies (24 atoms, 36 k-points, bands at 8 k-points, spin-polarised): 86 s on 16 vCPUs (Intel Xeon).", "r²SCAN+U single point with independent-particle optics (24 atoms, 128 k-points, 198 bands, k·p interpolation between the k-points, spin-polarised): 3.4 min on 16 vCPUs (Intel Xeon).", "r²SCAN+U single point with independent-particle optics (24 atoms, 128 k-points, 1 k-point for the optics, 48 empty bands, spin-polarised): 97 s on 16 vCPUs (Intel Xeon).", "Together these used 1.7 vCPU-hours."]}}